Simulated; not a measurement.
{"formula": "Rb2(H3PO4)(SeO4)", "space_group": "Pc", "property": "piezoelectric response", "method": {"name": "r²SCAN, from the Berry phases and stresses of strained cells, the Born charges and the vibrations at Γ, at 0 K", "program": "dft", "known_error": "In our tests of r²SCAN on three crystals like wurtzite, d₃₃ was 2 to 20% from the measured one, and a soft crystal's coefficients, or those whose electrons' and atoms' parts largely cancel, can be much further off."}, "notes": ["The H nuclei's zero-point motion is left out, and can change the response greatly where a hydrogen bond is short or a group of atoms turns easily.", "The coefficients are the independent ones of one domain, in Voigt's notation, with x along a and y in the plane of a and b. e is for a held strain, and d for a free crystal. Both change sign in the inverted crystal.", "The remaining notes are on the crystal's structure and ground state.", "The gap in r²SCAN is typically 20 to 30% too narrow, by our tests."], "caution": "Some of these results are doubtful; see the notes after them.", "structure": {"cell": {"a": 7.478, "b": 7.7, "c": 9.683, "beta": 128.17}, "sites": [["Rb", "2a", 0, 0.0689, 0], ["Rb", "2a", 0.2165, 0.4373, 0.436], ["H", "2a", 0.5089, 0.3417, 0.8344], ["H", "2a", 0.6421, 0.2626, 0.2519], ["H", "2a", 0.7306, 0.2267, 0.6061], ["P", "2a", 0.762, 0.4449, 0.4727], ["Se", "2a", 0.469, 0.0626, 0.9695], ["O", "2a", 0.2641, 0.0791, 0.3829], ["O", "2a", 0.4327, 0.2181, 0.0687], ["O", "2a", 0.4662, 0.1527, 0.8125], ["O", "2a", 0.5202, 0.4756, 0.8333], ["O", "2a", 0.7202, 0.0285, 0.6138], ["O", "2a", 0.7846, 0.2935, 0.3761], ["O", "2a", 0.7589, 0.3571, 0.618], ["O", "2a", 0.9509, 0.4282, 0.0537]], "relaxed_in": "r²SCAN", "starting_structure": "a calculated one from the Materials Project"}, "values": {"largest_longitudinal_e_C_per_m2": null, "largest_longitudinal_d_pC_per_N": null, "largest_shear_d_pC_per_N": null, "size_of_hydrostatic_d_pC_per_N": null, "largest_longitudinal_g_mV_m_per_N": null, "largest_thickness_coupling_k2_percent": null, "largest_shear_thickness_coupling_k2_percent": null, "largest_clamped_film_e31f_C_per_m2": null, "largest_harvesting_figure_GPa": null, "e_C_per_m2": null, "d_pC_per_N": null}, "ground_state": {"method": "r²SCAN", "program": "dft", "energy_above_hull_meV_per_atom": 0, "magnetic_order": "none"}, "notes_on_the_results": {"notes": ["The numbers that follow are only as calculated, and are too unsure to count as results. A small error in the forces would change the coefficients e by more than a quarter, mostly through the vibration at 23 cm⁻¹. That vibration's kinetic energy is 47% Rb, 29% O and 17% Se.", "Piezoelectric stress coefficients, with x along a and y in the plane of a and b: e₁₁ = 0.01, e₁₂ = 0.08, e₁₃ = 0.02, e₁₅ = −0.02, e₂₄ = 0.00, e₂₆ = 0.10, e₃₁ = 0.00, e₃₂ = −0.02, e₃₃ = −0.03 and e₃₅ = 0.04 C/m².", "Elastic constants, with the atoms free and no field: C₁₁ = 39.5, C₁₂ = 14.0, C₁₃ = 11.9, C₂₂ = 56.6, C₂₃ = 13.4, C₃₃ = 38.9, C₄₄ = 5.5, C₅₅ = 6.4, C₆₆ = 10.1, C₁₅ = 0.9, C₂₅ = −3.1, C₃₅ = 4.0 and C₄₆ = −0.8 GPa.", "The longitudinal e is largest in size along (x, y, z) = (−0.59, 0.80, 0.13), at −0.11 C/m². Of that, −0.02 comes from the electrons with the atoms held, and −0.09 from the atoms' shifts, to which the vibration at 520 cm⁻¹ (77% O and 16% P, by kinetic energy) gives −0.05.", "A plate's most nearly longitudinal thickness vibration has a coupling k² of up to 0.5%, with the plate's normal along (x, y, z) = (−0.67, −0.67, 0.30). Along it, the static permittivity with the cell held is 5.9, and the stiffness against stretching is 39 GPa. A shear thickness vibration's k² is up to 1.6%, with the normal along b. Its motion is along (x, y, z) = (0.99, 0.00, −0.15), with an e of 0.10 C/m² in size and a stiffness at zero field of 10.2 GPa. The static permittivity along that normal is 6.9.", "In a film that its substrate holds in the plane, the transverse coefficient e₃₁,f, which is the charge on its faces for a stretch in the plane, is up to 0.12 C/m² in size, with the film's normal along (x, y, z) = (0.50, 0.86, 0.00). With that normal, e₃₁,f is −0.12 C/m² for a stretch along (x, y, z) = (0.86, −0.50, 0.14), against −0.02 for one across that. Of the −0.12, −0.02 comes from the electrons with the atoms held, and −0.10 from the atoms' shifts, to which the vibration at 1207 cm⁻¹ (46% O, 29% H and 24% P, by kinetic energy) gives −0.10. The harvesting figure e₃₁,f²/ε is up to 0.24 GPa, with the normal along (x, y, z) = (0.53, 0.85, −0.05), where the film's relative permittivity is 6.4.", "The strain coefficients d are too unsure to count one by one, since together they would change by more than a quarter with C₁₁, C₂₂, … C₆₆ each 1 GPa stiffer and the vibrations stiffer by their likely error. Most of that change comes from the vibrations, the lowest of which is at 23 cm⁻¹. The largest longitudinal d is less sensitive, and is 4.7 pC/N in size, with the field along (x, y, z) = (−0.58, 0.00, 0.81). A plate's largest voltage coefficient g is less sensitive, and is 100 mV m/N in size, with the field along (x, y, z) = (−0.59, 0.00, 0.81). The largest shear coefficient is less sensitive, and is 10.5 pC/N in size, with the field along b. The hydrostatic coefficient is too unsure to count as a result, since a small error in the forces would change it by more than a quarter.", "Those oversensitive figures came out as follows: the hydrostatic coefficient 1.8 pC/N.", "The lowest vibration at Γ, at 23 cm⁻¹, is too near zero to tell whether the crystal would distort.", "The remaining notes are on the crystal's structure and ground state.", "Learned potentials relaxed some other structures of this formula and put them higher, and DFT didn't calculate them, so one may still be lower."]}, "run_times": {"this_property": ["r²SCAN DFPT Γ-point phonons, permittivity and Born charges with their ground state (30 atoms, 3×3×3 k-mesh, further k-points of its own for the field's response): 55 s on 16 vCPUs (AMD EPYC).", "r²SCAN single point with Berry-phase polarisation, 9 runs (30 atoms, 4×4×4 k-mesh): 10 to 37 s each on 16 vCPUs, summing to 3.7 min.", "Together these used 73 vCPU-minutes."]}}